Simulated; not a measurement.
{"formula": "K2Li2NpTe4", "space_group": "C2/m", "property": "Bader charges", "method": {"name": "r²SCAN+rVV10, with Bader's analysis of the density", "program": "our DFT code", "known_error": "In our tests on over 100 crystals, our DFT code's and VASP's mean charges of an element differed by 0.01 e in the median, and by about 0.3 e at most, in perchlorates, where our DFT code's match a calculation with all the electrons."}, "notes": ["Sites are numbered by element in the order of the structure's list, and are given only where an element's atoms differ by 0.05 e or more.", "A Bader charge is not an oxidation state: in a salt it's usually smaller, and in an alloy it also counts how the atoms share the space.", "Our own script averages the atoms' charges, and gives any maximum of the density on a bond between two like atoms of a non-metal or metalloid to those atoms.", "The values leave out spin–orbit coupling.", "The remaining notes are on the crystal's structure and ground state.", "A partly filled 5f shell has several states in r²SCAN, and a calculation can end in one that is up to 0.1 eV per atom above the lowest, with another gap and another ranking of the magnetic orders.", "The ground state's moments on neptunium are the spins alone, without the orbital moments that spin–orbit coupling brings. The real moments on neptunium, and their order, may be quite different, or they may vanish.", "With moments on an open 5f shell, the gap in r²SCAN+rVV10 was typically one to two thirds of HSE06's in our tests, both without spin–orbit coupling, which may narrow them.", "With spin–orbit coupling a gap in r²SCAN+rVV10 is usually too narrow, so it needn't be nearer the real one than the gap without.", "r²SCAN+rVV10 can choose the wrong magnetic order, or give one to a crystal that really has none."], "structure": {"cell": {"a": 16.344, "b": 4.51, "c": 8.254, "beta": 110.6}, "sites": [["K", "4i", 0.1368, 0, 0.564], ["Li", "4i", 0.3165, 0, 0.01], ["Np", "2a", 0, 0, 0], ["Te", "4i", 0.198, 0, 0.1875], ["Te", "4i", 0.485, 0, 0.2429]], "relaxed_in": "r²SCAN+rVV10", "starting_structure": "a calculated one from the Alexandria database"}, "values": {"mean_charges_e": {"K": 0.81, "Li": 0.87, "Np": 1.72, "Te": -1.27}, "charges_of_unlike_sites_e": {"Te1": -1.37, "Te2": -1.17}, "mean_basin_volumes_Å3": {"K": 23.1, "Li": 3.9, "Np": 22.4, "Te": 52.1}}, "ground_state": {"method": "r²SCAN+rVV10", "program": "our DFT code", "energy_above_hull_meV_per_atom": 0, "magnetic_order": "antiferromagnetic"}, "run_times": {"this_property": ["Our DFT code, r²SCAN+rVV10 single point with Bader charges (18 atoms, 80 k-points, spin-polarised): 15 min on 16 vCPUs (Intel Xeon)."]}}